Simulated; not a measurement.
{"formula": "Sr2CoH5", "space_group": "I4mm", "property": "refractive index and optical absorption", "method": {"name": "r²SCAN by independent particles, moved to HSE06's gap, without excitons, local fields, phonons or spin–orbit coupling", "program": "dft"}, "notes": ["The onsets share the error of HSE06's gap. In our tests on eight compounds of Cr, Fe, Co or Ni without moments, HSE06's gap was always wider than the measured one, by 0.5 to 2.3 eV, about as much as it lay above plain r²SCAN's.", "Coordinates of k are in the reciprocal axes of the conventional cell.", "The remaining notes are on the crystal's structure and ground state.", "r²SCAN puts the magnetic metals Cr, Fe and Co too low in energy beside many of their compounds, so this crystal's energy above the hull may be too high."], "caution": "Some of these results are doubtful; see the notes after them.", "structure": {"cell": {"a": 5.219, "c": 7.522}, "sites": [["Sr", "4b", 0, 0.5, 0], ["Co", "2a", 0, 0, 0.238], ["H", "2a", 0, 0, 0.0195], ["H", "8c", 0.2115, 0.2115, 0.2545]], "relaxed_in": "r²SCAN", "starting_structure": "a calculated one, made by putting other elements into a structure from the Materials Project or the Crystallography Open Database and relaxing it with the learned potential PET-OMat"}, "values": {"refractive_index_at_long_wavelengths": 2.56, "electronic_permittivity": 6.57, "refractive_index_at_589_nm": 1.96, "refractive_index_at_589_nm_by_polarisation": {"across c": 1.8, "along c": 2.24}, "birefringence_at_long_wavelengths": 0.33, "birefringence_at_589_nm": 0.447, "abbe_number": null, "onset_of_direct_absorption_at_1_per_μm_eV": 1.25, "onset_above_band_gap_eV": 0.34, "onset_of_direct_absorption_at_10_per_μm_eV": 1.28, "direct_absorption_at_589_nm_per_μm": 11, "efficiency_of_an_ideal_solar_cell_0.5_μm_thick_by_direct_absorption_percent": 21.4}, "ground_state": {"method": "r²SCAN", "program": "dft", "energy_above_hull_meV_per_atom": 38, "magnetic_order": "none"}, "notes_on_the_results": {"notes": ["The shift to HSE06's gap, of 0.81 eV, is probably set by d or f levels. It would then be false for the other transitions, and this spectrum far from the real one.", "Every transition is moved up by 0.81 eV, which makes the least direct gap 1.25 eV, as in HSE06. The band gap in HSE06 is 0.91 eV, and without phonons nothing is absorbed between the two.", "The transition across r²SCAN's least direct gap, at the zone-boundary point k = (0.5, 0.5, 0), is weak: its Kane energy 2|p|²/m is 0.18 eV, as a mean over polarisations (0.00 across c and 0.54 along c). No transition at that point up to 3.0 eV higher has a mean Kane energy of 1 eV. But absorption is strong just above that gap, so the transition across the least direct gap doesn't describe the edge.", "Up to 8 eV, the mean ε₂, smoothed by 0.1 eV, has peaks of 7.5 at 1.5 eV, 2.8 at 2.5 eV, 5.7 at 3.3 eV and 6.2 at 6.2 eV.", "Light of 589 nm lies above the direct gap, so the index there is the real part of a complex one, which we haven't tested and which can change fast with the wavelength. The mean index rises by 0.2445 from 656 to 486 nm, for an Abbe number of 3.9, which doesn't count, since the crystal absorbs at or near those wavelengths.", "Sunlight (AM1.5G) offers 52.1 mA/cm² above the band gap of 0.91 eV, of which a film 500 nm thick on a mirror, with no reflection at its front, absorbs 37.6 by direct transitions. With only the radiative loss of a perfect absorber with that gap, a film's efficiency would be 21.4%. With so indirect a gap a real film also absorbs with a phonon's help, as silicon does, and could be far more efficient. That is as uncertain as the absorption near the edge.", "The shift exceeds the gap that it corrects, so the strength of the absorption near the edge is uncertain.", "If this gap lies between the filled and the empty d levels of Co, HSE06 may overstate it, since in pyrite it sets such levels over 1 eV farther apart than GW does (Zhang and Jiang, 2021, Front. Chem. 9, 747972). The onsets would then be too high, and the index too low.", "The remaining notes are on the crystal's structure and ground state.", "In r²SCAN, a gap as narrow as this crystal's is often half the real one, or less."], "on_the_method": {"known_error": "In our test on pyrite, in which so large a shift was set by d levels, this method put the edge of absorption over 1 eV too high."}}, "run_times": {"this_property": ["HSE06 single point with band energies (8 atoms, 5×5×5 k-mesh, bands at 5 k-points): 15 s on 16 vCPUs (Intel Xeon 6975P-C).", "HSE06 single point (8 atoms, 5×5×5 k-mesh): 12 s on 16 vCPUs (Intel Xeon 6975P-C).", "r²SCAN single point with independent-particle optics (8 atoms, 7×7×7 k-mesh, 60 bands, k·p interpolation between the k-points): 34 s on 4 vCPUs (Intel Xeon).", "r²SCAN single point with independent-particle optics (8 atoms, 7×7×7 k-mesh, 1 k-point for the optics, 25 empty bands): 14 s on 4 vCPUs (Intel Xeon).", "Together these used 10 vCPU-minutes."]}}